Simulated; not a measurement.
{"formula": "SnH5C2PO3", "space_group": "Cc", "property": "lattice thermal conductivity", "of": {"temperature_K": 600}, "method": {"name": "the phonons' Boltzmann equation with three-phonon, four-phonon and isotope scattering, and wave-like tunnelling between branches, on forces from r²SCAN+rVV10", "program": "The DFT code, phono3py 4.13 and FourPhonon 1.3, with our own scripts for the force constants", "known_error": "In our tests near 300 K, some in PBEsol, crystals that were too anharmonic for this method or had imaginary modes came out at 0.3 to 4 times the measured value."}, "notes": ["Wavevectors q are in the reciprocal axes of the conventional cell. After ≡ comes the shortest equivalent one.", "The values leave out spin–orbit coupling.", "The remaining notes are on the crystal's structure and ground state.", "The gap in r²SCAN+rVV10 is typically 20 to 30% too narrow, by our tests."], "caution": "Some of these results are doubtful; see the notes after them.", "structure": {"cell": {"a": 4.597, "b": 18.291, "c": 6.396, "beta": 99.19}, "sites": [["Sn", "4a", 0, 0.0707, 0], ["H", "4a", 0.0702, 0.2632, 0.188], ["H", "4a", 0.1562, 0.3739, 0.8399], ["H", "4a", 0.2418, 0.2433, 0.9662], ["H", "4a", 0.3222, 0.1696, 0.366], ["H", "4a", 0.411, 0.3044, 0.1615], ["C", "4a", 0.0313, 0.3497, 0.9548], ["C", "4a", 0.1988, 0.2866, 0.0749], ["P", "4a", 0.4401, 0.0774, 0.621], ["O", "4a", 0.2245, 0.4647, 0.2136], ["O", "4a", 0.231, 0.0273, 0.4747], ["O", "4a", 0.3017, 0.1122, 0.7995]], "relaxed_in": "r²SCAN+rVV10", "starting_structure": "a measured one from the Crystallography Open Database"}, "values": {"conductivity_W_per_m_K": null}, "ground_state": {"method": "r²SCAN+rVV10", "program": "dft", "energy_above_hull_meV_per_atom": 17, "magnetic_order": "none"}, "notes_on_the_results": {"notes": ["The conductivity isn't settled, since the calculation gives its phonons a mean width of 75.5% of their frequencies, counting none as over 100%, which is too wide for the method, whose limit is 8%. That width may be the method's error, since the crystal has stiff bonds, with phonons up to 3099 cm⁻¹, and where such bonds swing, as in a molecular ion, this method can overstate four-phonon scattering. Without four-phonon scattering, whose calculated rates are unsure once they are so high, the mean width would be 6.8%. The fitted force constants give no imaginary phonon.", "Much of the heat would pass by tunnelling between modes, which this method overestimates in a crystal of weakly bound layers, chains or molecules. The solution itself came to 3.27 W/(m K), as a mean over directions. That and the figures below may be far off, and count as no values. In our tests, crystals that were too anharmonic mostly came out at 0.4 to 0.9 times their measured conductivities, but CuI at 4 times. The force constants were fitted to the forces in 142 randomly displaced supercells, with Born charges found by perturbation theory with r²SCAN.", "By direction, the solution came to 4.29 W/(m K) along a, 2.25 along b and 3.43 along c, and its principal values are 2.25, 3.10 and 4.45. The lowest lies along b. The lowest isn't settled, since much of it is tunnelling between modes, which this method overestimates across weakly bound layers or chains.", "The heat capacity is 2.53 MJ/(m³ K). In displacements as large as classical thermal motion's, the cubic forces are 20% of the harmonic ones. The strongest bonds set that figure, which says little of a loosely held atom. Over all the modes, most of which carry little heat, the phonons' widths are on average 75.5% of their frequencies, and would be 6.8% without four-phonon scattering. Four-phonon collisions make 86% of the scattering of those that carry the heat.", "Half of the heat is carried by phonons below 48 cm⁻¹, and nine tenths below 1077, in a spectrum that reaches 3099 and whose widest gap runs from 1501 to 3011. Half is carried by free paths of over 0.12 nm, in modes that hold 0.81% of the heat capacity. Half is carried by phonons that are faster than 1.7 km/s, and half by those that live longer than 0.08 ps. These medians follow whichever modes still carry the heat, so more scattering can raise them.", "By frequency, in steps of 200 cm⁻¹ from zero, the shares of the heat are 55, 2, 19, 0, 3 and 20%. By branch, counted from the lowest at each wavevector, the first 6 carry 10, 24, 19, 1, 0 and 0%, and the other 66 together 46%.", "These are the 8 modes with the largest shares of the heat on this mesh of 270 wavevectors, each with its number of equivalent wavevectors, its frequency, speed and lifetime, and their joint share: branch 3 at q = (0, 0, 1/5), ×2, 36 cm⁻¹, 4.1 km/s, 0.15 ps, 8.2%; branch 2 at q = (0, 0, 1/5), ×2, 26 cm⁻¹, 2.7 km/s, 0.20 ps, 4.7%; branch 1 at q = (0, 1/3, 0), ×2, 7 cm⁻¹, 1.1 km/s, 1.6 ps, 3.5%; branch 49 at q = (0, 1/3, 1/5), ×4, 1077 cm⁻¹, 2.9 km/s, 0.19 ps, 2.9%; branch 2 at q = (0, 1/3, 1/5), ×4, 27 cm⁻¹, 2.5 km/s, 0.09 ps, 2.9%; branch 3 at q = (0, 1/3, 1/5), ×4, 40 cm⁻¹, 3.5 km/s, 0.04 ps, 2.7%; branch 2 at q = (1/9, 0, 0), ×2, 24 cm⁻¹, 2.9 km/s, 0.10 ps, 2.0%; branch 49 at q = (1/9, 2/3, 1/5), ×4, 1076 cm⁻¹, 2.3 km/s, 0.19 ps, 1.8%. The modes nearest Γ also stand for the longer waves that the mesh misses, so their shares, and those of the lowest frequencies, depend on the mesh. The four-phonon rates are sampled at random, so the lifetime and share of a mode that is scattered mostly that way can be far off.", "It would be 11% higher without four-phonon scattering, the same with one isotope of each element, and the same by relaxation times. Tunnelling between modes gives 100% of it, or 3.3 W/(m K), which is left out of the shares of the heat above. In grains of 100 nm, whose walls scatter every phonon, it is 3.27 W/(m K), or 100% as much. That includes 3.3 W/(m K) of tunnelling, which was calculated again with the walls' scattering added to the modes' widths. Of the heat in those grains, tunnelling aside, half is carried below 50 cm⁻¹ and nine tenths below 1077, and the lowest three branches carry 53%. Tunnelling isn't calculated again for the mean values without four-phonon scattering and with one isotope of each element, but is held at 3.3 W/(m K).", "By the fitted force constants, the lowest optical mode at Γ is 62 cm⁻¹, with 57% of its kinetic energy on Sn, 19% on O and 12% on C; and the lowest mode of the waves that double the cell, at the zone-boundary point q = (1, 0, 0) ≡ (0, 1, 0), is 14 cm⁻¹, with 55% of its kinetic energy on Sn, 21% on O and 14% on P. Under 40 cm⁻¹ the fit can be off by tens of cm⁻¹, and can hide a weak instability. A mode can be low because its atoms are heavy, so these shares needn't show which atom is held most loosely.", "At 600 K its phonons are strongly damped. Heat then also shifts their frequencies, which is left out, and can change the value by a third or more. The widths and the four-phonon share may be too high, and the conductivity too low, since the crystal has stiff bonds, with phonons up to 3099 cm⁻¹, and where such bonds swing, as in a molecular ion, this method can overstate four-phonon scattering. Hydrogen's zero-point motion is large, and its effect on the force constants is left out. In our test, r²SCAN gave LiH 1.5 times its measured conductivity, and NaH 3 times a pressed pellet's.", "In its harmonic spectrum, by frozen waves, a mode at Γ or on the zone's boundary is too soft, beside the calculation's noise, to be sure of its frequency or that it's real."]}, "run_times": {"this_property": ["Drawing of randomly displaced supercells: 7 s on 4 vCPUs (AMD EPYC).", "r²SCAN+rVV10 single point, 146 runs: from 5 s (72 atoms, 4 k-points) to 18 s (120 atoms, 2×2×2 k-mesh) on 16 vCPUs, summing to 24 min.", "r²SCAN DFPT permittivity and Born charges with their ground state (24 atoms, 40 k-points, further k-points of its own for the field's response): 10 s on 16 vCPUs (AMD EPYC).", "phono3py and FourPhonon, phonon Boltzmann transport with three-phonon scattering and randomly sampled four-phonon processes, after a fit of force constants to given forces (24 atoms, 270 three-phonon q-points): 21 min on 16 vCPUs (AMD EPYC).", "Together these used 12 vCPU-hours."]}}